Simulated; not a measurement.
{"formula": "Y6BiAs2Te3", "space_group": "C2/m", "property": "plasma frequency and Fermi velocity", "method": {"name": "r²SCAN+rVV10", "program": "The DFT code and BoltzTraP2 26.3.1", "known_error": "In our tests on 28 metals, its plasma frequencies missed the measured ones by 13% in the median and were mostly too high, most of all in the magnets Fe and FeSn, at 1.7 and 2.6 times the measured."}, "notes": ["BoltzTraP2 interpolated the bands from 10432 irreducible k-points. The sums over the Fermi surface are at 300 K, without spin–orbit coupling. The plasma frequency is Drude's, unscreened. All electrons are taken to have one mean free path λ, which isn't calculated. Correlations that make electrons heavier are left out."], "structure": {"cell": {"a": 18.765, "b": 4.249, "c": 8.638, "beta": 103.93}, "sites": [["Y", "4i", 0.1703, 0, 0.1149], ["Y", "4i", 0.1754, 0, 0.5677], ["Y", "4i", 0.4872, 0, 0.7435], ["Bi", "2a", 0, 0, 0], ["As", "4i", 0.3316, 0, 0.6628], ["Te", "2c", 0, 0, 0.5], ["Te", "4i", 0.3379, 0, 0.1658]], "relaxed_in": "r²SCAN+rVV10", "starting_structure": "a calculated one from the Alexandria database"}, "values": {"plasma_frequency_eV": 2.76, "rms_fermi_velocity_1e5_m_per_s": 5.08, "resistivity_times_mean_free_path_1e-16_ohm_m2": 35.0, "lowest_plasma_frequency_eV": 2.29, "highest_plasma_frequency_eV": 3.31, "resistivity_times_mean_free_path_along_best_axis_1e-16_ohm_m2": 24.3, "resistivity_times_mean_free_path_along_worst_axis_1e-16_ohm_m2": 52.2}, "ground_state": {"method": "r²SCAN+rVV10", "program": "dft", "energy_above_hull_meV_per_atom": 20, "magnetic_order": "none"}, "notes_on_the_results": {"notes": ["The plasma frequency is 3.31 eV along b, 2.57 at 2° from the normal to the bc plane and 2.29 at 2° from c, with a root mean square of 2.76. On their own k-mesh, these sums have 0.31 states per eV and atom at the Fermi level.", "The resistivity times λ is 24.3 × 10⁻¹⁶ Ω m² along b, 39.3 at 2° from the normal to the bc plane and 52.2 at 2° from c, with a harmonic mean of 35.0."]}, "run_times": {"this_property": ["r²SCAN+rVV10 single point with band energies, 18 runs (12 atoms, 135 k-points): from 14 s (bands at 69 k-points) to 2.0 min (bands at 1,738 k-points) on 16 vCPUs (AMD EPYC), summing to 17 min.", "BoltzTraP2, band interpolation and Boltzmann transport, 4 runs (12 atoms, 5 bands): from 3 s (69 irreducible k-points) to 7 s (1,352 irreducible k-points) on 4 vCPUs (AMD EPYC), summing to 18 s.", "BoltzTraP2, band interpolation and Boltzmann transport, 2 runs (12 atoms, 5 bands): 38 s (3,692 irreducible k-points) and 5.2 min (10,432 irreducible k-points) on 32 vCPUs (AMD EPYC).", "Together these used 7.7 vCPU-hours."]}}